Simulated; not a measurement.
{"step": "PH2* → PH* + H*", "face": "IrSi(011)", "about": "Part of a network of reactions for the thermal atomic layer deposition of IrSi on itself. The slab was cut from the crystal at rev-vdW-DF2's lattice (a = 5.556, b = 3.295, c = 6.265 Å), and is 7.4 Å thick, with its lowest 50% of atoms held and Si outermost. In rev-vdW-DF2 it had the lowest surface energy, by only 1 to 3%, of 38 endings of 9 low-index faces that aren't polar, each in its smallest cell, at chemical potentials midway between those of the film's equilibria with its two neighbouring solids. In rev-vdW-DF2's tests of this slab with Cl, CO and an adatom, a finer k-mesh than the energies' moved an energy of adsorption by up to 0.03 eV (1.6%), and more held layers by 0.07 eV (4.1%), where the percentages are of those energies' mean size.", "method": "Plane-wave PAW DFT in our DFT code. rev-vdW-DF2 made the structures and vibrations, from starts that learned potentials proposed, and r²SCAN+rVV10, optB88-vdW and RPBE are single points on those structures. optB88-vdW is close kin to rev-vdW-DF2, so their agreement shows little, and RPBE has no dispersion, so it binds large fragments too weakly. A star marks what is adsorbed. Each fragment is alone in its cell on a clean face, where a film that grows is crowded and rough. Energies are electronic, with no zero-point energy unless they say so. The slab is Ir48Si48, with its lowest 48 atoms held, in a cell of 1.57 nm² by 22.5 Å, with a dipole correction. Its k-mesh is 2×2 shifted for structures and 2×2 shifted for energies, which are extrapolated from a Gaussian smearing of 0.2 eV. Each energy had a search for lower electronic states. rev-vdW-DF2's also tested for a magnet, and the other methods have spin only where it found one. Wavenumbers are with the slab held still, so by the reduced mass the stretch of a bond to one of its atoms is too low, by up to about half where that atom is much the lighter. Reactants and products are each at their lowest found, and apart, from runs that aren't among those timed here. Atoms count as bonded within 1.22 times the sum of their covalent radii plus 0.1 Å, and hollows of different stacking aren't told apart.", "search": "The learned potential PET-MAD began 18 scans and 40 guesses with the bonds half made, and refined the lowest, which it also tried at 24 other places. Another learned potential climbed from 32 copies of the lowest tops. DFT tried 3 of the lowest paths, and a lower one may exist. Moves between sites and conformers are taken to be faster than the step. One calculator jumped between all these structures, which is the likely cause of any warning on its trajectory's energy.", "known_errors": ["Against 15 barriers of small molecules on Ru, Rh, Ir and NiAl, derived from measurements (three are those of functionals that match molecular beams, one of them RPBE), the mean absolute error was 0.41 eV (46% of the mean size) in rev-vdW-DF2, 0.50 (55%) in r²SCAN+rVV10, 0.35 (39%) in optB88-vdW and 0.16 (18%) in RPBE. On average rev-vdW-DF2 put the 7 from the gas 0.56 eV (77%) too low, the 5 splittings on the surface 0.29 eV (31%) too low and the 3 recombinations 0.28 eV (22%) too high. In rev-vdW-DF2, 29 differences between them of over 0.2 eV (0.87 on average) were 58% off, and 86% had the right sign. So rev-vdW-DF2 missed our pass mark (0.2 eV and 25%, with differences under 50% off and 85% right in sign). RPBE met it. Trends between faces are barely tested. No measured case had a halogen, a precursor or a large ligand, or was on Mo or a silicide.", "A random 162 steps were searched again on PET-MAD alone, about three times as hard and from another seed. In rev-vdW-DF2 its top was over 0.1 eV lower (about 14% of a typical barrier) in 24, and that much higher in 11. Only 10 of the lower ones were converged saddles that lead to the products, and those were at most 0.5 eV lower.", "As a test of the program alone, VASP made r²SCAN+rVV10 single points on the same structures for 1099 steps of smaller fragments without spin. Its barriers differed from our DFT code's by a mean 0.004 eV (0.6% of their mean size), and by at most 0.03."], "outcome": "The top is a saddle that was converged on DFT's forces, with a negative curvature along its mode. DFT relaxations from its two sides gave the structures before and after it. Those could stop at 0.05 eV/Å, so either may be a shelf and no true minimum.", "top_above_the_reactants_eV": {"rev-vdW-DF2": 0.59, "r²SCAN+rVV10": 0.65, "optB88-vdW": 0.65, "RPBE": 0.66, "range": "0.07 eV, 11% of their mean size (0.06 eV without RPBE)"}, "reaction_energy_eV": {"rev-vdW-DF2": -0.13, "r²SCAN+rVV10": -0.22, "optB88-vdW": -0.02, "RPBE": -0.06, "range": "0.20 eV, 186% of their mean size (0.20 eV without RPBE)", "signs": "too near zero to tell"}, "rates": {"about": "By transition-state theory, at kT/h over the highest in free energy of the top and the two sides, with no tunnelling, diffusion or count of equivalent paths. Where two fragments meet, a constant is per site, and is to be multiplied by both coverages. The adsorbate's atoms vibrate harmonically on a rigid slab, with imaginary modes and those under 50 cm⁻¹ raised to that, which understates the entropy of what is loosely bound.", "°C": [200, 300, 400], "forward": {"rev-vdW-DF2_zero_point_change_to_the_top_eV": -0.13, "rev-vdW-DF2_prefactor_over_the_top_at_300_°C_per_s": "8.4e+12", "log10_rate_constant_per_s": {"rev-vdW-DF2": [7.9, 8.8, 9.5], "r²SCAN+rVV10": [7.3, 8.4, 9.1], "optB88-vdW": [7.3, 8.3, 9.1], "RPBE": [7.2, 8.3, 9.0], "range": [0.7, 0.5, 0.5], "range_without_RPBE": [0.6, 0.5, 0.4]}}, "backward": {"rev-vdW-DF2_zero_point_change_to_the_top_eV": -0.07, "rev-vdW-DF2_prefactor_over_the_top_at_300_°C_per_s": "7.2e+12", "log10_rate_constant_per_s": {"rev-vdW-DF2": [5.8, 7.1, 8.0], "r²SCAN+rVV10": [4.2, 5.8, 6.8], "optB88-vdW": [6.3, 7.5, 8.3], "RPBE": [5.8, 7.1, 8.0], "range": [2.1, 1.7, 1.5], "range_without_RPBE": [2.1, 1.7, 1.5]}}}, "in_rev-vdW-DF2": {"apart": {"PH2*": "P to 2 Ir", "H*": "H to 1 Ir", "PH*": "P to 2 Ir and 1 Si"}, "along_the_path": {"before": {"eV_against_the_top_on_the_structures_mesh": -0.59, "parting_P1–H3_Å": 1.42, "bonded": "P to 2 Ir"}, "top": {"eV_against_the_top_on_the_structures_mesh": 0.0, "parting_P1–H3_Å": 1.86, "bonded": "P to 2 Ir and 1 Si; H to 1 Si"}, "after": {"eV_against_the_top_on_the_structures_mesh": -0.54, "parting_P1–H3_Å": 3.08, "bonded": "P to 2 Ir; H to 1 Si"}}, "at_the_top": {"bonds_to_the_slab_Å": {"P1–Ir(s)": [2.32, 2.34], "P1–Si(s)": [2.79], "H3–Si(s)": [1.66]}, "own_bonds_Å": {"P1–H2": 1.44}, "bader_charge_e": -0.23, "bader_charges_e": {"P1": 0.59, "H2": -0.41, "H3": -0.41}, "work_function_eV": {"clean": 4.95, "with_it": 4.82}, "d_band_centre_of_the_bonded_atoms_when_clean_eV": -2.1, "largest_move_of_a_slab_atom_Å": 0.22, "wavenumbers_cm-1": "796i 158 253 309 579 594 658 1366 2170", "structure_Å": "P1 0.00 0.00 1.20; H2 0.38 1.08 2.08; H3 -1.77 -0.40 1.61; Ir(s) -0.60 0.96 -0.84; Ir(s) 1.41 -0.94 -0.39; Si(s) -2.59 -0.21 0.18"}}, "run_times": ["a search for a fragment's poses with the learned potential PET-MAD (99 atoms): 125 s on 16 vCPUs (AMD EPYC).", "a search for a step's saddles with the learned potential PET-MAD (99 atoms): 354 s on 16 vCPUs (AMD EPYC).", "rev-vdW-DF2 search for a saddle and its ends in our DFT code, with the learned potential PET-MAD choosing the steps (99 atoms): 959 s on 16 vCPUs (AMD EPYC).", "rev-vdW-DF2 relaxation of a slab in our DFT code (96 atoms): 55 s on 16 vCPUs (AMD EPYC).", "rev-vdW-DF2 single point on a slab in our DFT code, with a search for lower electronic states, 3 runs (96 to 99 atoms): 24 to 881 s each on 16 vCPUs (AMD EPYC, Intel Xeon).", "r²SCAN+rVV10 single point on a slab in our DFT code, with a search for lower electronic states, 2 runs (96 to 99 atoms): 126 to 181 s each on 16 vCPUs (AMD EPYC, Intel Xeon).", "optB88-vdW single point on a slab in our DFT code, with a search for lower electronic states, 2 runs (96 to 99 atoms): 24 to 91 s each on 16 vCPUs (AMD EPYC).", "RPBE single point on a slab in our DFT code, with a search for lower electronic states, 2 runs (96 to 99 atoms): 22 to 27 s each on 16 vCPUs (AMD EPYC).", "searches for saddles and their ends with a learned potential, and not DFT (99 atoms): 17 s on one shared H100.", "rev-vdW-DF2 force constants of an adsorbate by finite differences in our DFT code (99 atoms): 694 s on 16 vCPUs (Intel Xeon)."]}